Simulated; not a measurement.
{"formula": "LaRh3B2", "space_group": "P6/mmm", "property": "Raman spectrum", "method": {"name": "harmonic modes at Γ, from force constants by perturbation theory in r²SCAN", "program": "The DFT code, with our own scripts for the modes and their symmetries", "known_error": "In our tests on 8 metals, half of 23 measured Raman lines were met within 2.1%, but three were 13 to 15% off."}, "notes": ["Only a few kinds of bond are examined in naming a mode's motion, so it may also stretch others.", "The lines' areas aren't calculated.", "The k-points can move a metal's low modes far: in our tests a denser mesh raised one by half in one metal, and made a large imaginary one real in another."], "caution": "Some of these results are doubtful; see the notes after them.", "values": {"lines_allowed_by_symmetry": 1, "strongest_line_cm-1": 483, "strongest_line_percent_of_area": null, "strongest_line_efficiency_1e-9_per_cm_per_sr": null, "total_efficiency_1e-9_per_cm_per_sr": null, "lines": [{"frequency_cm-1": 483, "symmetry": "E2g", "kinetic_energy_and_motion": "B 100%; stretches Rh–B"}], "optical_modes_by_where_symmetry_allows_them": {"Raman": "E2g", "infrared": "2A2u + 3E1u", "neither Raman nor infrared": "B1g + B1u + B2u + E2u"}}, "structure": {"cell": {"a": 5.496, "c": 3.128}, "sites": [["La", "1a", 0, 0, 0], ["Rh", "3g", 0.5, 0, 0.5], ["B", "2c", "1/3", "2/3", 0]], "relaxed_in": "r²SCAN", "starting_structure": "a measured one from the Crystallography Open Database"}, "ground_state": {"method": "r²SCAN", "program": "dft", "energy_above_hull_meV_per_atom": 20, "magnetic_order": "none"}, "notes_on_the_results": {"notes": ["In r²SCAN the crystal has no gap, so any laser would be in resonance.", "A separate calculation of its harmonic spectrum, by frozen waves, found no imaginary mode at its own wavevectors."]}, "run_times": {"this_property": ["r²SCAN DFPT Γ-point phonons with their ground state (6 atoms, 1,296 k-points): 4.8 min on 16 vCPUs (AMD EPYC)."]}}